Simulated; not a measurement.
{"subject": "Diffusion of one Si adatom on monolayer h-BN", "series": ["Adatoms on monolayer h-BN, in which the adatom changes", "Si adatoms on free-standing monolayers, in which the monolayer changes"], "substrate": "The cell has B₂₅N₂₅ and one adatom, in 12.50 × 12.50 Å at 60°, and is 15.5 Å high. The sheet is free-standing, with no atom held, and its unstrained r²SCAN+rVV10 lattice constant is 2.499 Å. The clean slab was relaxed in each semilocal method, also from one random shake, which found nothing lower by over 0.02 eV.", "method": {"r²SCAN+rVV10": "Plane-wave PAW in the DFT code, with a cutoff of 510 eV (the middle of a smooth one), 2 × 2 k-points centred on Γ, Gaussian smearing of 0.01 eV extrapolated to zero, and a dipole correction. Spin is collinear, with a free moment. Each site and saddle is converged to 0.03 eV/Å on DFT's own forces, and each saddle's DFT curvature along its path is negative or nearly zero, unless a doubt says otherwise. Forces had an SCF tolerance of 1e-6 eV an atom, which is looser than the default. Each energy had the default, and the program's search for lower electronic states.", "rev-vdW-DF2": "Converged in the same way at its own lattice constant (+0.4%), with a cutoff of 510 eV. r²SCAN+rVV10's points didn't give its barriers, so it had a search of its own, from those paths.", "PBEsol": "Converged in the same way at its own lattice constant (+0.2%), with a cutoff of 510 eV. Its points began at r²SCAN+rVV10's, and it had no search of its own for other sites or paths.", "HSE06+D3(BJ)": "Single points on r²SCAN+rVV10's structures, at 510 eV, with the search for lower electronic states. D3 has its published weights, under which its coefficients can jump along a path, so the barriers are HSE06's without it. Only each route's highest saddle was repeated.", "search": "The learned potential PET-MAD-S v1.6.0 and then PET-OMat-S v1.0.0, corrected to this case's 54 r²SCAN+rVV10 points, proposed the structures. From 6 unlike places it found 1 site and traced 1 path between sites. Exchange with the surface's atoms isn't covered. Every energy here is DFT's, but which sites a saddle joins, and the stability of each point in other directions, rest on that corrected potential.", "left_out": "The energies have no zero-point or thermal part, and no spin–orbit coupling. The cell is neutral, and the surface has no defects but those named."}, "known_errors": ["Against 87 measured barriers on flat faces, mostly of metals, r²SCAN+rVV10's median error is 26% (0.08 eV), more often too high than too low, which misses our mark of 20%. Between cases that share an adatom or a substrate and differ by over 0.1 eV, it has the right order in 169 of 186 pairs, with a mean error of 47% of the mean difference. The measurements have errors too, and those of different laboratories sometimes differ severalfold. Only 9 of them aren't on metals (Ge(001), Si(001), TiO2(110), graphene), and there the median error is 31% (0.09 eV), or 26% in PBEsol.", "Against 26 measured adsorption energies of metal atoms, nearly all on metals, r²SCAN+rVV10's median error is 26% (0.53 eV; always guessing the measured median gives 15%), and it binds too strongly in 21. That misses our mark of 10%.", "A harder search from other starts, begun on another potential, was made for 10 random cases of this sort. It changed 1 of 8 barriers by over 0.03 eV (+0.03 eV), and 1 more had a value in only one of the searches. Rearranged structures are only met by chance, and it met one over 0.1 eV below the usual search's lowest in none of those cases. In one its lowest site was 0.4 eV (15%) higher.", "In 5 random cases on sheets, a wider cell changed barriers by a mean of 0.01 eV (2% of their mean size) and at most 0.02 eV, and adsorption energies by a mean of 0.03 eV (1% of their mean size) and at most 0.08 eV. In 1 case the larger cell gave no barrier."], "meanings": "An adsorption energy is from the clean slab and the free atom, and is negative where the atom binds. A barrier for hopping is the highest saddle on the lowest route that was found from the adatom's lowest site to a copy of it, less that site's energy. A structure counts as rearranged, and not as a site, if an atom of the slab has left its place, or if the adatom lies over 2 Å below where it would touch the slab from above (by covalent radii).", "energies_eV": {"barrier for hopping, in the easiest direction": {"r²SCAN+rVV10": 0.431, "rev-vdW-DF2": 0.42, "PBEsol": 0.573, "HSE06": 0.404}, "adsorption energy": {"r²SCAN+rVV10": -0.739, "rev-vdW-DF2": -0.743, "PBEsol": -0.856, "HSE06+D3(BJ)": -0.787}}, "agreement_between_methods": ["The barrier for hopping spans 0.169 eV among these 4 methods, or 37% of their mean size.", "The adsorption energy spans 0.117 eV among these 4 methods, or 15% of their mean size.", "They agree on the sign of each energy that more than one of them gives."], "rates_per_second": {"about": "At 25, 100, 250 and 400 °C, for crossing one copy of that saddle from the site that its barrier counts from, by transition-state theory with no tunnelling or recrossing. Every method takes r²SCAN+rVV10's prefactors, which treat the adatom alone, on a held slab, as a quantum harmonic oscillator. The prefactors haven't been checked against measurements, and an error of 0.1 eV in a barrier changes a rate 49-fold at 25 °C and 5.6-fold at 400 °C.", "hopping, in the easiest direction": {"prefactor": "1.4e13, 1.4e13, 1.4e13, 1.4e13 (from vibrations of 3.0, 3.0 and 5.5 THz at the site, and 1.2 and 3.0 THz across the saddle)", "r²SCAN+rVV10": "7.3e5, 2.1e7, 9.6e8, 8.0e9", "rev-vdW-DF2": "1.1e6, 2.9e7, 1.2e9, 9.7e9", "PBEsol": "2.9e3, 2.5e5, 4.1e7, 7.0e8", "HSE06": "2.1e6, 4.8e7, 1.7e9, 1.3e10", "fastest_over_slowest": "7.2e2, 1.9e2, 42, 18"}}, "routes_in_r²SCAN+rVV10": {"barrier for hopping, in the easiest direction": "Routes of this height span the whole plane. On the corrected potential one of them has 1 move, of 2.5 Å, and advances by (-1.2, -2.2) Å."}, "sites_and_saddles_in_r²SCAN+rVV10": {"lowest site": {"place": "the site above N", "nearest_neighbours_A": "1 N at 2.17, 3 B at 2.72", "height_over_the_clean_slab's_outermost_atom_A": 2.41, "most_displaced_atom_of_the_slab": "N, by 0.23 Å", "adatom's_Bader_charge_e": 0.11, "adatom's_Hirshfeld_moment_muB": 1.48, "cell's_moment_muB": 2.0, "highest_filled_and_lowest_empty_level_at_the_sampled_k_points_from_the_vacuum_eV": {"r²SCAN+rVV10": [-4.42, -2.41], "HSE06+D3(BJ)": [-4.68, -2.2]}, "atoms_around_the_adatom_A": "Si 0.00 0.00 0.00; N 0.01 0.00 -2.17; B -1.26 -0.73 -2.29; B 0.01 1.47 -2.29; B 1.28 -0.73 -2.29; N -2.49 0.00 -2.39; N -1.24 2.17 -2.38; N -1.24 -2.17 -2.39; N 1.26 2.17 -2.38; N 1.26 -2.17 -2.38; N 2.51 0.00 -2.38; B -2.49 1.45 -2.39; B 0.01 -2.89 -2.39; B 2.51 1.45 -2.39"}, "saddle of the hop": {"energy_over_the_lowest_site_eV": 0.431, "place": "0.7 Å from a hexagon's centre", "nearest_neighbours_A": "1 B at 2.97, 2 N at 3.11, 2 B at 3.42", "height_over_the_clean_slab's_outermost_atom_A": 2.84, "most_displaced_atom_of_the_slab": "N, by 0.05 Å", "adatom's_Bader_charge_e": -0.01, "adatom's_Hirshfeld_moment_muB": 1.8, "cell's_moment_muB": 2.0, "highest_filled_and_lowest_empty_level_at_the_sampled_k_points_from_the_vacuum_eV": {"r²SCAN+rVV10": [-4.5, -3.49], "HSE06+D3(BJ)": [-4.8, -3.2]}, "adatom's_rough_share_of_the_motion_along_the_path": 0.72, "atoms_around_the_adatom_A": "Si 0.00 0.00 0.00; B -0.66 0.38 -2.87; N 0.60 1.10 -2.84; N -0.65 -1.06 -2.84; B 0.60 -1.79 -2.85; B 1.85 0.37 -2.85; N 1.85 -1.07 -2.88; N -1.91 1.10 -2.89; B 0.60 2.55 -2.83; B -1.91 -1.79 -2.83"}}, "in_the_other_searches": {"rev-vdW-DF2": {"lowest site": {"place": "the site above N", "nearest_neighbours_A": "1 N at 2.20, 1 B at 2.73, 2 B at 2.74", "size_of_the_adatom's_moment_muB": 1.48}, "saddle of the easiest hop": {"place": "0.5 Å from a hexagon's centre", "nearest_neighbours_A": "1 B at 2.98, 1 N at 3.08, 1 N at 3.09, 1 B at 3.33, 1 B at 3.34", "size_of_the_adatom's_moment_muB": 1.77}}}, "clean_surface": {"band_edges_on_a_Γ_centred_3x3_mesh_from_the_vacuum_eV": {"r²SCAN+rVV10": [-6.04, -0.84], "HSE06+D3(BJ)": [-6.57, -0.9]}, "the_same_at_the_k_points_of_the_adatom's_runs,_which_can_miss_the_edges": {"r²SCAN+rVV10": [-6.23, -0.84], "HSE06+D3(BJ)": [-6.77, -0.9]}}, "free_atom": {"moment_muB": {"r²SCAN+rVV10": 2.0, "rev-vdW-DF2": 2.0, "PBEsol": 2.0, "HSE06+D3(BJ)": 2.0}}, "run_times": ["r²SCAN+rVV10 scan of a sheet's lattice constant in the DFT code (2 atoms): 7 s on 8 vCPUs (AMD EPYC).", "r²SCAN+rVV10 relaxation of a clean slab (50 atoms): 38 s on 16 vCPUs (AMD EPYC).", "search for sites and paths on the learned potential PET-MAD-S v1.6.0 (51 atoms): 93 s on 8 vCPUs (AMD EPYC).", "r²SCAN+rVV10 single points that steer the search in the DFT code, 5 runs (51 atoms): 47 to 177 s each on 16 vCPUs (AMD EPYC, AMD EPYC 9755, Intel Xeon).", "search for sites and paths on the learned potential PET-OMat-S v1.0.0, corrected to the DFT points so far, 9 runs (51 atoms): 49 to 195 s each on 8 vCPUs (AMD EPYC, Intel Xeon).", "r²SCAN+rVV10 points that settle a minimum, and its search for lower states, in the DFT code (51 atoms): 399 s on 16 vCPUs (Intel Xeon).", "r²SCAN+rVV10 points that settle a saddle, and its search for lower states, in the DFT code, 4 runs (51 atoms): 186 to 1,508 s each on 16 vCPUs (AMD EPYC, Intel Xeon).", "r²SCAN+rVV10 single point of a clean slab, with the search for lower states, in the DFT code (50 atoms): 35 s on 16 vCPUs (AMD EPYC).", "r²SCAN+rVV10 states of a free atom in the DFT code (1 atoms): 153 s on 8 vCPUs (AMD EPYC).", "r²SCAN+rVV10 single point of a clean slab, for its band edges, in the DFT code (50 atoms): 6 s on one H200.", "r²SCAN+rVV10 single points for the adatom's vibrations in the DFT code, 2 runs (51 atoms): 165 to 172 s each on 16 vCPUs (AMD EPYC 9755).", "rev-vdW-DF2 scan of a sheet's lattice constant in the DFT code (2 atoms): 8 s on 8 vCPUs (AMD EPYC).", "rev-vdW-DF2 relaxation of a clean slab, 2 runs (50 atoms): 7 to 60 s each on 16 vCPUs (AMD EPYC).", "rev-vdW-DF2 single point of a clean slab, with the search for lower states, in the DFT code (50 atoms): 23 s on 16 vCPUs (AMD EPYC).", "rev-vdW-DF2 states of a free atom in the DFT code (1 atoms): 146 s on 8 vCPUs (AMD EPYC).", "rev-vdW-DF2 points that settle a minimum, and its search for lower states, in the DFT code, 2 runs (51 atoms): 97 to 436 s each on 16 vCPUs (AMD EPYC, Intel Xeon).", "rev-vdW-DF2 points that settle a saddle, and its search for lower states, in the DFT code, 3 runs (51 atoms): 172 to 225 s each on 16 vCPUs (AMD EPYC, Intel Xeon).", "rev-vdW-DF2 single points that steer the search in the DFT code (51 atoms): 78 s on 16 vCPUs (AMD EPYC 9755).", "PBEsol scan of a sheet's lattice constant in the DFT code (2 atoms): 7 s on 8 vCPUs (AMD EPYC).", "PBEsol relaxation of a clean slab, 2 runs (50 atoms): 7 to 28 s each on 16 vCPUs (AMD EPYC).", "PBEsol single point of a clean slab, with the search for lower states, in the DFT code (50 atoms): 20 s on 16 vCPUs (AMD EPYC).", "PBEsol states of a free atom in the DFT code (1 atoms): 57 s on 8 vCPUs (AMD EPYC).", "PBEsol points that settle a minimum, and its search for lower states, in the DFT code (51 atoms): 81 s on 16 vCPUs (AMD EPYC).", "PBEsol points that settle a saddle, and its search for lower states, in the DFT code (51 atoms): 107 s on 16 vCPUs (AMD EPYC).", "HSE06+D3(BJ) single point of a clean slab, with the search for lower states, in the DFT code (50 atoms): 27 s on one H200.", "HSE06+D3(BJ) states of a free atom in the DFT code (1 atoms): 137 s on 8 vCPUs (AMD EPYC).", "HSE06+D3(BJ) single point of a clean slab, for its band edges, in the DFT code (50 atoms): 14 s on one H200.", "HSE06+D3(BJ) single points, with the search for lower states, in the DFT code (51 atoms): 52 s on one H100."]}